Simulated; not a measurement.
{"formula": "Zr6FeNi", "space_group": "Amm2", "property": "altermagnetism and spin splitting", "method": {"name": "r²SCAN", "program": "dft", "known_error": "Its classing of a given order agreed with a second analysis for all 137 antiferromagnets in our tests, so it is as sure as the calculated order and structure."}, "notes": ["The remaining notes are on the crystal's structure and ground state.", "r²SCAN puts the magnetic metals Cr, Fe and Co too low in energy beside many of their compounds, so one that has been made can seem unstable, most of all where that element is among its competing phases.", "r²SCAN can give a metal moments that are too large, or that the real one lacks, and can choose the wrong order."], "values": {"is_altermagnet": false, "largest_spin_moment_within_a_sphere_μB": 1.78}, "structure": {"cell": {"a": 9.015, "b": 3.268, "c": 10.903}, "sites": [["Zr", "2a", 0, 0, 0], ["Zr", "2b", 0.5, 0, 0.1533], ["Zr", "4c", 0.195, 0, 0.7111], ["Zr", "4c", 0.3043, 0, 0.4416], ["Fe", "2a", 0, 0, 0.3079], ["Ni", "2b", 0.5, 0, 0.8495]], "relaxed_in": "r²SCAN", "starting_structure": "a calculated one from the Open Quantum Materials Database"}, "ground_state": {"method": "r²SCAN", "program": "dft", "energy_above_hull_meV_per_atom": 46, "magnetic_order": "antiferromagnetic"}, "notes_on_the_results": {"notes": ["In the calculated order, spins are parallel out to 3.27 Å, and opposed in all of the Fe–Fe pairs at 5.69 Å and in none at 6.54 Å. The real crystal's pattern can be another.", "It isn't an altermagnet, since a translation takes one spin's atoms to the other's, which makes the two spins' bands the same at every k-point. None of the orders that were searched is one."]}}